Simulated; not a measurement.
{"title": "B in place of In, by its depth in InP(001)-2×4 with mixed dimers", "sort": "surface segregation", "process": "epitaxy on InP from the vapour, or its doping, pretreatment or contamination", "equation": "B (deep) + In (shallow) → B (shallow) + In (deep)", "surface": "InP(001)-2×4 with mixed dimers: one In–P dimer on a whole layer of paired In atoms. It is clean.", "series": [{"series": "surface segregation, as the dopant changes (its sublattice: cation sites; crystal: InP; face: (001)-2×4 with mixed dimers; cover: none)", "what_changes": "the dopant", "here": "B"}, {"series": "surface segregation, as the face changes (dopant: B; its sublattice: cation sites; crystal: InP; cover: none)", "what_changes": "the face", "here": "(001)-2×4 with mixed dimers"}], "method": {"slab": "The slab has 11 atomic layers, and was built at the bulk's r²SCAN+rVV10 lattice constants. Its lowest two layers are held, as is the underside's ending of H on three dangling bonds in four. The top's reconstruction and cover were chosen, and weren't tested against others. The dopant was relaxed from the lattice's sites. No other form, such as an interstitial, was searched for. For this record DFT relaxed all but the 56 held atoms of the slab's 188 (In₈₁BP₈₂H₂₄), in a periodic cell of 16.65 by 16.65 Å at 90° (2.77 nm²) that is 27.5 Å high.", "dft": "Plane-wave PAW DFT in our DFT code, with a cutoff of 510 eV (around which the plane waves fade out), the single k-point (0.25, 0.25), Gaussian smearing of 0.02 eV and a dipole correction. Structures were converged on r²SCAN+rVV10's own forces, to 0.03 eV/Å unless a doubt says otherwise, by our optimiser, in which a learned potential only chooses the next point. Each energy is then a single point with a search for lower electronic states, magnetic ones included. The values in HSE06-D3(BJ), rev-vdW-DF2, RPBE and ωB97M-V are such single points on r²SCAN+rVV10's structures, and not those methods' own minima or saddles. RPBE has no dispersion term, so can put a state that dispersion binds, as it does a large adsorbed molecule, far too high.", "search": "Each slab was relaxed by DFT from the built lattice, with no search for rebuilt forms, so a lower form may exist."}, "known_errors": ["This sort of step missed our check against measurements. Against 6 measured segregation enthalpies on Si(001) and Ge(001), r²SCAN+rVV10 was off by 0.29 eV on average (53% of their mean size), and too low in 4. On the same structures the error was 0.30 eV (53%) in HSE06-D3(BJ), 0.26 eV (47%) in rev-vdW-DF2, 0.28 eV (51%) in RPBE. Of 9 differences over 0.3 eV between those cases, r²SCAN+rVV10 had the right sign in 8, and was off by 0.39 eV (72%) on average. The references are all one laboratory's, from growth that may not have reached equilibrium, and no compound was checked.", "On our structures, mostly of non-metals, VASP's single points repeated 133 of r²SCAN+rVV10's barriers to 0.008 eV on average (1% of their mean size), and 159 reaction energies to 0.012 eV (1%). A finer k-mesh moved such values by under 0.01 eV on average (under 1%), and by 0.17 eV at most.", "Segregation energies can depend more on the k-mesh than that average, where the dopant gives a carrier. A dopant can also give its carrier to the surface's own states, and its energy then needn't have levelled off by the deep reference's layer.", "Energies are electronic ones, extrapolated to no smearing, with no zero-point, thermal or entropy terms and no spin–orbit coupling. They hold for this slab and coverage, and the slab's size wasn't varied for this case."], "doubts": ["Some of these results are doubtful; see the notes after them."], "values": [{"quantity": "segregation energy to the top atomic layer", "definition": "The neutral slab's energy with the B atom there, less that with it in the sixth atomic layer, so it's negative where the shallower site is favoured. There is one B atom to 277 Å² of the face, so neither state is the dilute bulk's. Where a layer has several such sites, the lowest counts.", "eV": {"r²SCAN+rVV10": 0.35, "HSE06-D3(BJ)": 0.42, "rev-vdW-DF2": 0.58, "RPBE": 0.42, "ωB97M-V": 0.37}, "agreement": "The slab's 4 methods with dispersion agree on the sign, and span 0.23 eV, or 66% of r²SCAN+rVV10's value. RPBE, without dispersion, has the same sign as r²SCAN+rVV10."}, {"quantity": "segregation energy to the second atomic layer (a fourfold site next to one cation)", "definition": "As for the value before, at this site.", "eV": {"r²SCAN+rVV10": -0.28, "HSE06-D3(BJ)": -0.29, "rev-vdW-DF2": -0.29, "RPBE": -0.43, "ωB97M-V": -0.34}, "agreement": "The slab's 4 methods with dispersion agree on the sign, and span 0.06 eV, or 21% of r²SCAN+rVV10's value. RPBE, without dispersion, has the same sign as r²SCAN+rVV10."}, {"quantity": "segregation energy to the second atomic layer (a fourfold site next to two cations)", "definition": "As for the value before, at this site.", "eV": {"r²SCAN+rVV10": 0.14, "HSE06-D3(BJ)": 0.19, "rev-vdW-DF2": 0.23, "RPBE": -0.01, "ωB97M-V": 0.27}, "agreement": "The slab's 4 methods with dispersion agree on the sign, and span 0.13 eV, or 93% of r²SCAN+rVV10's value."}, {"quantity": "segregation energy to the second atomic layer (a threefold site next to one cation)", "definition": "As for the value before, at this site.", "eV": {"r²SCAN+rVV10": 0.01, "HSE06-D3(BJ)": 0.12, "rev-vdW-DF2": 0.05, "RPBE": -0.19, "ωB97M-V": 0.14}, "agreement": "The slab's 4 methods with dispersion agree on the sign, and span 0.13 eV."}, {"quantity": "segregation energy to the fourth atomic layer", "definition": "As for the value before, at this site.", "eV": {"r²SCAN+rVV10": -0.32, "HSE06-D3(BJ)": -0.35, "rev-vdW-DF2": -0.28, "RPBE": -0.3, "ωB97M-V": -0.37}, "agreement": "The slab's 4 methods with dispersion agree on the sign, and span 0.09 eV, or 28% of r²SCAN+rVV10's value. RPBE, without dispersion, has the same sign as r²SCAN+rVV10."}], "notes": ["HSE06-D3(BJ)'s values are less sure, since the program warned of the state “B in the second atomic layer (a fourfold site next to one cation)” (dispersion reference change)."], "states": {"about": "All of these are r²SCAN+rVV10's, unless a key names another method. An atom's number is its place in the cell, and a bonded neighbour is any atom within about 1.3 times the sum of the covalent radii, which at a saddle can be a mere contact. A slab's gap and edges are those of the whole thin slab at its k-points, surface states and underside included, so they aren't the material's own. Those points omit Γ, so they can overstate even the slab's gap, and serve only to compare states. The dipole is the whole cell's, and is positive where its positive end is on top.", "each": [{"state": "B in the top atomic layer", "formula": "In₈₁BP₈₂H₂₄", "forms_relaxed_by_dft": 1, "bonded_neighbours_Å": {"B2": "P3 1.85, In11 2.33, In10 2.33"}, "bader_charges_e": {"B2": -0.12}, "gap_eV": {"r²SCAN+rVV10": 1.29, "HSE06-D3(BJ)": 1.65}, "band_edges_from_the_vacuum_eV": {"r²SCAN+rVV10": {"highest_filled": -4.69, "lowest_empty": -3.41}, "HSE06-D3(BJ)": {"highest_filled": -4.82, "lowest_empty": -3.17}}, "dipole_e_Å": 0.26, "positions_Å": "B2 8.39 7.47 20.94; P3 8.39 9.28 21.33; In10 6.45 6.42 20.18; In11 10.33 6.42 20.18"}, {"state": "B in the second atomic layer (a fourfold site next to one cation)", "formula": "In₈₁BP₈₂H₂₄", "forms_relaxed_by_dft": 1, "bonded_neighbours_Å": {"B14": "P3 1.92, P30 1.95, P34 1.98"}, "bader_charges_e": {"B14": 0.44}, "gap_eV": {"r²SCAN+rVV10": 1.31, "HSE06-D3(BJ)": 1.63}, "band_edges_from_the_vacuum_eV": {"r²SCAN+rVV10": {"highest_filled": -4.65, "lowest_empty": -3.34}, "HSE06-D3(BJ)": {"highest_filled": -4.71, "lowest_empty": -3.08}}, "dipole_e_Å": 0.31, "positions_Å": "P3 8.07 10.15 21.01; B14 6.89 10.29 19.50; P30 6.32 8.63 18.67; P34 6.37 12.08 18.83"}, {"state": "B in the second atomic layer (a fourfold site next to two cations)", "formula": "In₈₁BP₈₂H₂₄", "forms_relaxed_by_dft": 1, "bonded_neighbours_Å": {"B10": "P30 1.99, P26 2.01, In2 2.38, In9 2.42"}, "bader_charges_e": {"B10": 0.0}, "gap_eV": {"r²SCAN+rVV10": 1.34, "HSE06-D3(BJ)": 1.65}, "band_edges_from_the_vacuum_eV": {"r²SCAN+rVV10": {"highest_filled": -4.64, "lowest_empty": -3.3}, "HSE06-D3(BJ)": {"highest_filled": -4.72, "lowest_empty": -3.07}}, "dipole_e_Å": 0.21, "positions_Å": "In2 7.92 7.12 20.92; In9 3.70 6.31 19.75; B10 6.11 6.36 19.57; P26 6.35 4.56 18.72; P30 6.23 8.02 18.47"}, {"state": "B in the second atomic layer (a threefold site next to one cation)", "formula": "In₈₁BP₈₂H₂₄", "forms_relaxed_by_dft": 1, "bonded_neighbours_Å": {"B9": "P29 1.91, P25 1.91, In10 2.45"}, "bader_charges_e": {"B9": 0.19}, "gap_eV": {"r²SCAN+rVV10": 1.29, "HSE06-D3(BJ)": 1.59}, "band_edges_from_the_vacuum_eV": {"r²SCAN+rVV10": {"highest_filled": -4.75, "lowest_empty": -3.47}, "HSE06-D3(BJ)": {"highest_filled": -4.82, "lowest_empty": -3.23}}, "dipole_e_Å": 0.16, "positions_Å": "B9 3.07 6.27 19.26; In10 5.39 6.34 20.05; P25 2.34 4.54 18.89; P29 2.33 7.98 18.83"}, {"state": "B in the fourth atomic layer", "formula": "In₈₁BP₈₂H₂₄", "forms_relaxed_by_dft": 5, "bonded_neighbours_Å": {"B47": "P30 2.04, P31 2.04, P59 2.06, P63 2.07"}, "bader_charges_e": {"B47": 0.56}, "gap_eV": {"r²SCAN+rVV10": 1.28, "HSE06-D3(BJ)": 1.57}, "band_edges_from_the_vacuum_eV": {"r²SCAN+rVV10": {"highest_filled": -4.57, "lowest_empty": -3.29}, "HSE06-D3(BJ)": {"highest_filled": -4.63, "lowest_empty": -3.06}}, "dipole_e_Å": 0.29, "positions_Å": "P30 6.71 8.29 18.18; P31 10.07 8.29 18.17; B47 8.39 8.32 17.01; P59 8.39 6.61 15.87; P63 8.39 10.07 15.91"}, {"state": "B in the sixth atomic layer", "formula": "In₈₁BP₈₂H₂₄", "forms_relaxed_by_dft": 2, "bonded_neighbours_Å": {"B74": "P59 2.07, P94 2.08, P90 2.08, P58 2.08"}, "bader_charges_e": {"B74": 0.56}, "gap_eV": {"r²SCAN+rVV10": 1.39, "HSE06-D3(BJ)": 1.7}, "band_edges_from_the_vacuum_eV": {"r²SCAN+rVV10": {"highest_filled": -4.68, "lowest_empty": -3.28}, "HSE06-D3(BJ)": {"highest_filled": -4.75, "lowest_empty": -3.05}}, "dipole_e_Å": 0.28, "positions_Å": "P58 4.60 6.22 15.38; P59 8.00 6.23 15.34; B74 6.30 6.23 14.17; P90 6.29 4.53 12.98; P94 6.32 7.96 13.02"}]}, "notes_on_the_results": {"doubts": ["As DFT relaxed the state “B in the second atomic layer (a fourfold site next to one cation)”, P3–B14 formed.", "The slab is bonded otherwise in the state “B in the second atomic layer (a fourfold site next to one cation)” than in “B in the sixth atomic layer” (In13–B14 parted), so the energy between them includes that rebuilding."]}, "run_times": ["r²SCAN+rVV10 relaxation in our DFT code, with the learned potential PET-MAD choosing the steps, 11 runs (188 atoms): 437 to 1,649 s each on 16 vCPUs (AMD EPYC, Intel Xeon).", "r²SCAN+rVV10 single point in our DFT code, with a search for lower electronic states, 11 runs (188 atoms): 309 to 950 s each on 16 vCPUs (AMD EPYC, Intel Xeon, Intel Xeon 6975P-C).", "rev-vdW-DF2 single point in our DFT code, with a search for lower electronic states, 6 runs (188 atoms): 144 to 681 s each on 16 vCPUs (AMD EPYC, Intel Xeon).", "RPBE single point in our DFT code, with a search for lower electronic states, 6 runs (188 atoms): 169 to 641 s each on 16 vCPUs (AMD EPYC, Intel Xeon).", "HSE06-D3(BJ) single point in our DFT code, with a search for lower electronic states, 6 runs (188 atoms): 48 to 52 s each on one H100.", "ωB97M-V single point in our DFT code, with a search for lower electronic states, 6 runs (188 atoms): 139 to 157 s each on one H100."]}